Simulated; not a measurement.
{"material": "monolayer h-BN on V(110)", "family": "monolayer boron nitride on conductors", "design": {"channel": "h-BN", "contact": "V", "face": null}, "system": "monolayer h-BN on V(110)", "channel": "h-BN", "contact": "V", "contact_structure": "bcc", "contact_face": "(110)", "method": "One unstrained sheet on a slab of the contact, relaxed in r²SCAN+rVV10 by our DFT code, with 0.1 eV of Gaussian smearing, from a structure that the learned potential PET-MAD had chosen and relaxed. The free sheet's HSE06 band edges, with spin–orbit shifts from r²SCAN in VASP, are placed by the electrostatic potential at the sheet's innermost atoms. The values are the cells' weighted mean.", "check_against_measurements": {"summary": "Against published spectra on nine clean conductors (graphite, and faces of Cu, Ni, Pt, Ir, Rh and Ru, such as those of Fernandez et al.), the hole barriers were all too low, by 0.49 eV on average. The change from one contact to another was 0.40 eV off (root mean square), against 0.93 for predicting no change, or 0.39 against 0.52 without Ni. Rh counts at the upper of its two bands, and Ru at an upper band that was read by eye from a figure of Brugger et al. (2008). With the value that they state, the change is 1.14 eV off, against 1.44. A tenth measured contact gave no result. The other properties, the metallic compounds and the layered conductors but graphite weren't compared. These figures are from single relaxations, with no second start close to the contact.", "properties": {"hole barrier": {"bar": "missed, with an error in a change of 1.14 eV if Ru counts at its source's own value, against a bar of 0.40 and 1.44 for predicting no change, though the least resolved change rests on the 0.40 eV that its upper band gives", "least_change_taken_as_resolved": "0.4 eV"}}}, "known_limit": "A grown sheet's large moiré, with its tightly and loosely bound regions, isn't represented. Free h-BN's calculated conduction edge lies at Γ and near the vacuum level, so it is probably a diffuse state outside the sheet, which a contact would move. It was shifted rigidly all the same. The barrier to the sheet's own band at K is about 0.5 eV higher.", "limits": "This is an ideal, clean and static contact to an undoped sheet, unlike a metal that is evaporated straight onto one. The free sheet's edges are moved rigidly, which leaves out the contact's screening of the gap and the mixing of their states. Barriers read from transistors can be far lower. Only pure Fe, Co and Ni have spin, and no charge density wave is looked for, though a contact's free top layer can relax into one. The sheet can shift one thin slab's work function by up to about 0.3 eV.", "caution": "Some of these results are doubtful; see the notes after them.", "definitions": "The electron barrier is the sheet's conduction edge less the Fermi level, and the hole barrier the Fermi level less its valence edge. The spacing is between the two facing planes of atoms. The work of separation parts the two without letting either relax.", "free_sheet": {"structure": "honeycomb", "lattice_A": [2.499, 2.499], "ionisation_energy_eV": 6.576, "electron_affinity_eV": 0.955}, "values": {"electron_barrier_eV": 1.925, "hole_barrier_eV": 3.696, "work_function_of_slab_underside_eV": 4.853, "vacuum_level_change_on_adding_sheet_eV": -1.512, "rigid_work_of_separation_J_per_m2": 1.518, "spacing_between_outer_planes_A": 2.117}, "cells": [{"contact_thickness": "5 planes", "contact_strains": [0.029, 0.0082], "area_A2": 32.46, "weight": 0.5, "values": {"electron_barrier_eV": 1.924, "hole_barrier_eV": 3.697, "work_function_of_slab_underside_eV": 4.857, "vacuum_level_change_on_adding_sheet_eV": -1.519, "rigid_work_of_separation_J_per_m2": 1.482, "spacing_between_outer_planes_A": 2.12}, "largest_force_eV_per_A": 0.017, "structure_from_learned_potential": {"cell_A": [[-4.999, 0.0, 0.0], [1.25, -6.494, 0.0], [0.0, 0.0, 24.61]], "symbols": ["B", "N", "B", "N", "B", "N", "B", "N", "B", "N", "B", "N", "V", "V", "V", "V", "V", "V", "V", "V", "V", "V", "V", "V", "V", "V", "V", "V", "V", "V", "V", "V", "V", "V", "V", "V", "V"], "positions_A": [[-4.776, -8.448, 17.402], [-4.733, -7.012, 17.61], [-5.985, -6.329, 17.205], [-6.026, -4.892, 17.285], [-2.319, -8.49, 17.252], [-2.274, -7.048, 17.355], [-3.502, -6.292, 17.53], [-3.516, -4.889, 17.152], [-4.802, -4.15, 17.001], [-4.816, -2.716, 17.395], [-2.236, -4.164, 16.996], [-2.281, -2.668, 17.168], [-0.086, -0.02, 15.341], [-0.45, -2.628, 15.188], [-1.006, -5.126, 15.132], [-2.764, -1.27, 15.177], [-3.319, -4.016, 15.06], [-2.374, -5.844, 13.145], [-4.124, -1.948, 13.145], [0.375, -4.546, 13.145], [-1.375, -0.649, 13.145], [-1.875, -3.247, 13.145], [-1.0, -5.195, 11.065], [-2.749, -1.299, 11.065], [-3.249, -3.896, 11.065], [1.25, -6.494, 11.065], [-0.5, -2.598, 11.065], [0.375, -4.546, 8.918], [-1.375, -0.649, 8.918], [-1.875, -3.247, 8.918], [-2.374, -5.844, 8.918], [-4.124, -1.948, 8.918], [-3.249, -3.896, 7.0], [0.0, 0.0, 7.0], [-0.5, -2.598, 7.0], [-1.0, -5.195, 7.0], [-2.749, -1.299, 7.0]]}, "structure_after_dft": {"cell_A": [[-4.999, 0.0, 0.0], [1.25, -6.494, 0.0], [0.0, 0.0, 24.61]], "symbols": ["B", "N", "B", "N", "B", "N", "B", "N", "B", "N", "B", "N", "V", "V", "V", "V", "V", "V", "V", "V", "V", "V", "V", "V", "V", "V", "V", "V", "V", "V", "V", "V", "V", "V", "V", "V", "V"], "positions_A": [[-4.774, -8.441, 17.35], [-4.717, -7.001, 17.525], [-5.976, -6.324, 17.179], [-6.014, -4.892, 17.251], [-2.309, -8.485, 17.194], [-2.262, -7.041, 17.291], [-3.488, -6.284, 17.486], [-3.501, -4.87, 17.147], [-4.785, -4.146, 16.988], [-4.816, -2.71, 17.31], [-2.229, -4.148, 17.02], [-2.278, -2.666, 17.178], [-0.089, -0.035, 15.274], [-0.439, -2.632, 15.132], [-0.978, -5.138, 15.098], [-2.726, -1.282, 15.099], [-3.317, -4.029, 15.013], [-2.374, -5.844, 13.116], [-4.124, -1.948, 13.116], [0.375, -4.546, 13.116], [-1.375, -0.649, 13.116], [-1.875, -3.247, 13.116], [-1.0, -5.195, 11.089], [-2.749, -1.299, 11.089], [-3.249, -3.896, 11.089], [1.25, -6.494, 11.089], [-0.5, -2.598, 11.089], [0.375, -4.546, 9.025], [-1.375, -0.649, 9.025], [-1.875, -3.247, 9.025], [-2.374, -5.844, 9.025], [-4.124, -1.948, 9.025], [-3.249, -3.896, 7.106], [0.0, 0.0, 7.106], [-0.5, -2.598, 7.106], [-1.0, -5.195, 7.106], [-2.749, -1.299, 7.106]]}}, {"contact_thickness": "6 planes", "contact_strains": [0.029, 0.0082], "area_A2": 32.46, "weight": 0.5, "values": {"electron_barrier_eV": 1.926, "hole_barrier_eV": 3.695, "work_function_of_slab_underside_eV": 4.849, "vacuum_level_change_on_adding_sheet_eV": -1.505, "rigid_work_of_separation_J_per_m2": 1.554, "spacing_between_outer_planes_A": 2.114}, "largest_force_eV_per_A": 0.012, "structure_from_learned_potential": {"cell_A": [[-4.999, 0.0, 0.0], [1.25, -6.494, 0.0], [0.0, 0.0, 26.699]], "symbols": ["B", "N", "B", "N", "B", "N", "B", "N", "B", "N", "B", "N", "V", "V", "V", "V", "V", "V", "V", "V", "V", "V", "V", "V", "V", "V", "V", "V", "V", "V", "V", "V", "V", "V", "V", "V", "V", "V", "V", "V", "V", "V"], "positions_A": [[-4.776, -8.447, 19.492], [-4.733, -7.011, 19.7], [-5.985, -6.329, 19.293], [-6.026, -4.892, 19.373], [-2.319, -8.49, 19.341], [-2.274, -7.047, 19.444], [-3.503, -6.291, 19.619], [-3.516, -4.888, 19.242], [-4.802, -4.149, 19.089], [-4.816, -2.715, 19.484], [-2.236, -4.163, 19.084], [-2.281, -2.667, 19.256], [-0.085, -0.019, 17.431], [-0.45, -2.628, 17.278], [-1.006, -5.126, 17.222], [-2.765, -1.269, 17.267], [-3.32, -4.018, 17.148], [-2.374, -5.844, 15.23], [-4.124, -1.948, 15.23], [0.375, -4.546, 15.23], [-1.375, -0.649, 15.23], [-1.875, -3.247, 15.23], [-1.0, -5.195, 13.146], [-2.749, -1.299, 13.146], [-3.249, -3.896, 13.146], [1.25, -6.494, 13.146], [-0.5, -2.598, 13.146], [0.375, -4.546, 11.053], [-1.375, -0.649, 11.053], [-1.875, -3.247, 11.053], [-2.374, -5.844, 11.053], [-4.124, -1.948, 11.053], [-3.249, -3.896, 8.922], [0.0, 0.0, 8.922], [-0.5, -2.598, 8.922], [-1.0, -5.195, 8.922], [-2.749, -1.299, 8.922], [-1.875, -3.247, 7.0], [-2.374, -5.844, 7.0], [-4.124, -1.948, 7.0], [0.375, -4.546, 7.0], [-1.375, -0.649, 7.0]]}, "structure_after_dft": {"cell_A": [[-4.999, 0.0, 0.0], [1.25, -6.494, 0.0], [0.0, 0.0, 26.699]], "symbols": ["B", "N", "B", "N", "B", "N", "B", "N", "B", "N", "B", "N", "V", "V", "V", "V", "V", "V", "V", "V", "V", "V", "V", "V", "V", "V", "V", "V", "V", "V", "V", "V", "V", "V", "V", "V", "V", "V", "V", "V", "V", "V"], "positions_A": [[-4.782, -8.446, 19.415], [-4.725, -7.007, 19.595], [-5.984, -6.329, 19.244], [-6.021, -4.898, 19.323], [-2.317, -8.49, 19.254], [-2.272, -7.045, 19.352], [-3.496, -6.289, 19.56], [-3.51, -4.877, 19.212], [-4.794, -4.151, 19.059], [-4.823, -2.715, 19.375], [-2.235, -4.155, 19.08], [-2.285, -2.672, 19.239], [-0.088, -0.033, 17.361], [-0.443, -2.636, 17.199], [-0.985, -5.136, 17.169], [-2.728, -1.282, 17.162], [-3.314, -4.028, 17.086], [-2.374, -5.844, 15.186], [-4.124, -1.948, 15.186], [0.375, -4.546, 15.186], [-1.375, -0.649, 15.186], [-1.875, -3.247, 15.186], [-1.0, -5.195, 13.142], [-2.749, -1.299, 13.142], [-3.249, -3.896, 13.142], [1.25, -6.494, 13.142], [-0.5, -2.598, 13.142], [0.375, -4.546, 11.113], [-1.375, -0.649, 11.113], [-1.875, -3.247, 11.113], [-2.374, -5.844, 11.113], [-4.124, -1.948, 11.113], [-3.249, -3.896, 9.054], [0.0, 0.0, 9.054], [-0.5, -2.598, 9.054], [-1.0, -5.195, 9.054], [-2.749, -1.299, 9.054], [-1.875, -3.247, 7.134], [-2.374, -5.844, 7.134], [-4.124, -1.948, 7.134], [0.375, -4.546, 7.134], [-1.375, -0.649, 7.134]]}}], "notes_on_the_results": {"notes": ["in the first cell, the atoms of the sheet's lowest plane lie from 1.86 to 2.40 Å over the contact's top plane, and the barriers are means over places that differ by up to 0.41 eV", "in the second cell, the atoms of the sheet's lowest plane lie from 1.86 to 2.40 Å over the contact's top plane, and the barriers are means over places that differ by up to 0.42 eV", "the sheet is chemically bound, by over 1 J/m², so mixed states may lie in its gap, and the barriers only say where the free sheet's edges would lie"]}, "run_times": ["starting structure from the learned potential PET-MAD, 2 runs (37 to 42 atoms): 46 to 49 s each on 16 vCPUs (AMD EPYC).", "r²SCAN+rVV10 relaxation in our DFT code, 2 runs (37 to 42 atoms): 89 to 304 s each on 16 vCPUs (AMD EPYC, Intel Xeon).", "r²SCAN+rVV10 single point in our DFT code, 2 runs (37 to 42 atoms): 60 to 112 s each on 16 vCPUs (AMD EPYC).", "r²SCAN+rVV10 single points on the whole and its two parts in our DFT code, 2 runs (37 to 42 atoms): 40 to 67 s each on 16 vCPUs (AMD EPYC)."]}